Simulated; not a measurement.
{"material": "amorphous SiO₂/largely crystalline HfO₂ with an oxide layer of 75% Mo and 25% Tc", "family": "dipole layers between amorphous silica and largely crystalline hafnia", "design": {"dopant": "Tc", "codopant": "Mo", "share": 75}, "added_cations_1e14_per_cm2": {"Mo": 5.44, "Tc": 1.81}, "method": "Learned potentials made this structure. NEP89 quenched the two films, and PET-MAD relaxed them, and then, with every mass set to 25 u, melted the middle of the stack at 5000 K, held it at 3200 K for 4.5 ps, cooled it to 1400 K in 9 ps and then to 100 K, and relaxed it. r²SCAN at 500 eV (PAW, Γ point, dipole correction) then relaxed it for up to 12 steps, towards 0.12 eV/Å. Atoms tagged 0 stayed where the potentials put them, and those tagged 2 moved as one body. The undoped stacks' and crystalline oxides' values were calculated beforehand in the DFT code, with the same PAW files. A threshold shift is the vacuum step of a blank, which is the same stack with a layer of HfO₂, less this stack's. In trials with Tc alone, no chain of bonds joined the silica to the hafnia in 8 of 11 cells. The shift of such a cell is that of two separate faces with the oxide between them, and not of a bonded gate stack.", "check_against_measurements": "This method missed its check: for six elements, differences between mean shifts were 0.32 V off, where 0.25 was allowed and predicting no change gives 0.44. That supports a large change's direction, and not its size. The other quantities are unchecked. No measured shift was compared for Mo. No measured shift was compared for Tc.", "limits": "There is no silicon channel, gate metal or fixed charge, and the layer was put at the interface by hand. The potentials have no explicit long-range electrostatics. PET-MAD's energies favour large dipoles more than r²SCAN's do, so it probably exaggerates differences between layers. The slab's free faces can set its gap. The melt's height is fixed by an assumed volume for each oxide, which the added thickness mostly repeats.", "note": "This is one small glass. Its step scatters from glass to glass by 0.6 to 1.2 V, depending on the layer, so only the mean of many is a prediction. A state's shares are as the DFT code divides it among the atoms, and another division would give other shares.", "zero_of_the_shifts": "The blank only adds HfO₂ to HfO₂, which should shift nothing, yet its vacuum step lies 0.26 ± 0.05 V from that of the stack with no layer, for an unknown cause. So the zero of these shifts is unsure by about that much, and those from the blank were mostly more negative than the measured ones.", "r2SCAN": {"vacuum_step_hafnia_less_silica_eV": -0.623, "slab_gap_eV": 0.839, "highest_filled_state_shares": {"O": 0.96, "Si": 0.0, "Hf": 0.04, "Mo": 0.0, "Tc": 0.0}, "lowest_empty_state_shares": {"O": 0.49, "Si": 0.02, "Hf": 0.0, "Mo": 0.0, "Tc": 0.49}, "threshold_shift_V": -0.293, "largest_force_left_eV_per_angstrom": 1.044, "dopants": {"Mo": {"effective_coordination_number": 3.94, "oxygen_bond_angstrom": 1.782, "share_of_its_oxygens_on_Si": 0.12, "share_of_its_oxygens_on_Hf": 0.46}, "Tc": {"effective_coordination_number": 3.88, "oxygen_bond_angstrom": 1.71, "share_of_its_oxygens_on_Si": 0.25, "share_of_its_oxygens_on_Hf": 0.38}}, "Si_O_Si_bridges": 45, "oxygens_on_one_Si": 7, "O_O_bonds": 0}, "structure_from_the_learned_potentials": {"cell_angstrom": [10.5, 10.5, 32.0], "elements": "O O O O O O O O O O Si O O Si O Si O Si Si Si O O Si O Si Si O O O O O O O O O Si Si Si Si O O O O Si Si Si Si O O O O O O Si O Si Si Si O Si Si O O O Si O O O O O O O O O Hf O O Hf O O O O Hf Hf O Hf Hf O O O O O O O Hf Hf Hf O O O Hf O O O O Hf O O O O O Hf Hf O O O O Hf O O O Hf Hf O O Hf Hf O O O Hf O Hf O O Hf Hf O Hf O Hf O O O O O O O O Mo O O O O O O Mo Tc Tc O O O O O O O O O Mo Mo O O O O Mo O Mo", "tags": "111111010110011001101100110001111110100000001100101011010100010101000000212212122222111121121111122112211112221212222211212122112222211111212211111111111111111111111111111111111", "positions_angstrom": [[1.991, 5.19, 11.83], [3.454, 6.932, 13.303], [9.346, 9.68, 11.113], [0.997, 0.584, 10.585], [9.871, 5.2, 11.231], [5.732, 6.595, 18.563], [4.453, 9.65, 7.107], [9.342, 0.096, 17.138], [8.537, 1.467, 6.659], [8.292, 7.259, 10.624], [3.446, 5.718, 12.238], [7.376, 3.233, 5.346], [0.946, 4.693, 7.348], [3.625, 1.002, 12.409], [6.184, 0.099, 10.921], [6.876, 3.673, 9.269], [5.668, 2.308, 6.871], [5.642, 9.39, 11.905], [1.49, 2.132, 10.682], [7.638, 4.477, 6.387], [7.475, 4.751, 10.3], [6.964, 2.138, 9.741], [7.037, 1.801, 6.131], [3.736, 7.984, 9.166], [2.79, 0.206, 15.162], [10.269, 10.241, 9.915], [4.227, 7.091, 6.76], [0.634, 2.072, 6.939], [2.06, 8.692, 7.241], [9.519, 7.56, 12.851], [5.051, 1.777, 12.907], [4.211, 5.931, 10.847], [7.294, 8.933, 12.495], [0.601, 2.977, 11.763], [0.109, 5.066, 13.585], [10.15, 5.696, 7.371], [10.248, 6.621, 13.943], [1.544, 3.213, 7.677], [5.978, 0.838, 9.518], [6.539, 0.26, 5.754], [0.088, 8.867, 9.073], [5.784, 6.479, 8.736], [7.687, 3.846, 7.885], [4.573, 2.698, 7.997], [2.678, 7.554, 14.623], [4.854, 7.102, 9.931], [0.469, 8.68, 7.491], [9.09, 5.178, 6.246], [5.542, 8.057, 10.99], [5.279, 3.87, 8.911], [2.978, 9.127, 14.866], [10.352, 9.984, 6.715], [2.981, 2.02, 11.332], [8.625, 8.372, 11.761], [9.738, 0.863, 8.846], [0.522, 4.553, 12.11], [5.798, 6.813, 7.129], [8.752, 5.762, 10.257], [4.536, 1.378, 8.953], [9.944, 0.983, 7.245], [3.575, 8.362, 7.577], [6.612, 6.49, 13.811], [6.461, 5.6, 6.3], [3.995, 0.839, 16.077], [6.073, 9.755, 6.97], [4.04, 10.071, 11.863], [9.519, 5.755, 8.865], [6.605, 8.215, 6.818], [3.15, 3.108, 7.336], [6.627, 10.364, 8.386], [1.504, 2.949, 9.265], [10.481, 7.232, 6.974], [4.526, 1.322, 24.837], [1.477, 8.189, 20.623], [1.023, 8.043, 26.227], [1.021, 9.297, 24.643], [6.387, 10.369, 23.003], [6.272, 5.459, 25.126], [4.608, 3.053, 20.702], [1.026, 6.572, 24.839], [6.272, 4.084, 26.596], [8.02, 9.299, 24.644], [9.773, 5.46, 25.126], [4.525, 2.792, 26.228], [3.13, 6.835, 15.991], [4.564, 4.067, 22.523], [7.866, 6.143, 22.457], [6.312, 2.635, 22.996], [8.023, 6.574, 24.836], [7.93, 4.121, 21.461], [0.789, 0.109, 19.277], [1.026, 4.046, 24.647], [5.581, 7.784, 16.018], [0.725, 2.564, 21.197], [2.834, 6.766, 21.409], [2.86, 1.919, 20.943], [0.735, 9.86, 17.46], [2.775, 1.644, 26.654], [2.773, 4.085, 26.605], [9.733, 0.081, 22.98], [10.17, 7.449, 20.756], [9.768, 1.645, 26.654], [2.775, 6.895, 26.654], [1.787, 0.224, 21.566], [9.71, 5.232, 23.034], [10.409, 0.617, 21.11], [9.327, 6.451, 15.271], [6.272, 9.335, 26.602], [8.024, 1.327, 24.828], [4.523, 6.574, 24.835], [2.54, 8.879, 18.051], [9.771, 0.209, 25.127], [4.889, 9.054, 22.353], [6.272, 6.893, 26.653], [9.773, 6.895, 26.652], [4.529, 9.298, 24.642], [4.52, 4.047, 24.645], [2.773, 0.209, 25.126], [8.186, 5.744, 17.445], [6.638, 7.92, 22.223], [1.022, 1.322, 24.843], [4.011, 7.534, 17.623], [4.525, 8.043, 26.226], [3.422, 0.892, 18.924], [2.773, 9.336, 26.595], [8.023, 2.793, 26.223], [2.778, 9.629, 20.026], [2.882, 2.831, 22.666], [8.023, 4.051, 24.641], [6.278, 1.642, 26.651], [8.022, 8.044, 26.227], [9.772, 4.087, 26.598], [6.275, 0.207, 25.126], [4.156, 0.135, 21.299], [0.95, 5.774, 21.218], [0.907, 4.159, 22.51], [8.13, 9.401, 22.503], [5.3, 9.09, 13.588], [1.023, 2.795, 26.231], [3.165, 6.058, 18.805], [2.774, 5.457, 25.131], [9.768, 9.336, 26.599], [9.904, 6.934, 18.835], [2.773, 5.262, 22.964], [8.07, 6.484, 20.456], [7.054, 3.725, 12.87], [6.136, 5.354, 23.056], [6.039, 1.532, 18.485], [9.532, 2.708, 23.139], [3.891, 4.412, 19.31], [5.707, 3.33, 15.193], [2.445, 3.402, 19.428], [1.126, 7.382, 14.26], [4.371, 5.44, 20.963], [9.243, 7.66, 22.578], [6.519, 0.445, 16.255], [10.041, 6.438, 17.026], [7.963, 2.692, 22.422], [5.575, 3.382, 13.537], [2.72, 0.995, 13.748], [7.721, 8.429, 18.243], [0.308, 8.043, 16.719], [4.838, 3.947, 17.993], [0.684, 5.221, 17.002], [8.2, 1.396, 21.27], [5.11, 9.384, 18.076], [8.587, 1.149, 14.562], [3.285, 7.973, 22.835], [4.838, 0.6, 17.772], [7.472, 6.832, 18.713], [9.28, 9.368, 20.713], [4.113, 8.174, 20.438], [4.247, 4.495, 13.026], [1.441, 0.426, 16.002], [8.148, 0.079, 15.791], [8.05, 8.842, 15.115], [6.454, 8.026, 14.505]]}, "structure_after_r2SCAN": {"cell_angstrom": [10.5, 10.5, 32.0], "elements": "O O O O O O O O O O Si O O Si O Si O Si Si Si O O Si O Si Si O O O O O O O O O Si Si Si Si O O O O Si Si Si Si O O O O O O Si O Si Si Si O Si Si O O O Si O O O O O O O O O Hf O O Hf O O O O Hf Hf O Hf Hf O O O O O O O Hf Hf Hf O O O Hf O O O O Hf O O O O O Hf Hf O O O O Hf O O O Hf Hf O O Hf Hf O O O Hf O Hf O O Hf Hf O Hf O Hf O O O O O O O O Mo O O O O O O Mo Tc Tc O O O O O O O O O Mo Mo O O O O Mo O Mo", "tags": "111111010110011001101100110001111110100000001100101011010100010101000000212212122222111121121111122112211112221212222211212122112222211111212211111111111111111111111111111111111", "positions_angstrom": [[1.984, 5.145, 11.923], [3.375, 6.866, 13.445], [9.347, 9.682, 11.112], [1.004, 0.579, 10.577], [9.903, 5.203, 11.207], [5.303, 6.482, 18.602], [4.453, 9.65, 7.107], [9.074, 0.428, 16.956], [8.537, 1.467, 6.659], [8.298, 7.253, 10.631], [3.423, 5.727, 12.306], [7.376, 3.233, 5.346], [0.946, 4.693, 7.348], [3.571, 0.965, 12.405], [6.175, 0.122, 10.931], [6.876, 3.673, 9.269], [5.668, 2.308, 6.871], [5.65, 9.394, 11.901], [1.485, 2.131, 10.681], [7.638, 4.477, 6.387], [7.484, 4.742, 10.307], [6.968, 2.138, 9.731], [7.037, 1.801, 6.131], [3.736, 7.984, 9.166], [2.593, 0.164, 15.143], [10.269, 10.239, 9.915], [4.227, 7.091, 6.76], [0.634, 2.072, 6.939], [2.06, 8.692, 7.241], [9.542, 7.585, 12.843], [4.988, 1.76, 12.974], [4.165, 5.987, 10.907], [7.284, 8.94, 12.474], [0.58, 2.955, 11.765], [0.004, 5.027, 13.592], [10.15, 5.696, 7.371], [10.144, 6.582, 13.962], [1.544, 3.213, 7.677], [5.978, 0.838, 9.518], [6.539, 0.26, 5.754], [0.088, 8.867, 9.073], [5.784, 6.479, 8.736], [7.687, 3.846, 7.885], [4.573, 2.698, 7.997], [2.572, 7.51, 14.749], [4.847, 7.103, 9.938], [0.469, 8.68, 7.491], [9.09, 5.178, 6.246], [5.553, 8.07, 10.969], [5.279, 3.87, 8.911], [2.856, 9.098, 14.855], [10.352, 9.984, 6.715], [2.974, 2.025, 11.339], [8.614, 8.378, 11.762], [9.738, 0.863, 8.846], [0.496, 4.527, 12.135], [5.798, 6.813, 7.129], [8.757, 5.759, 10.26], [4.536, 1.378, 8.953], [9.944, 0.983, 7.245], [3.575, 8.362, 7.577], [6.522, 6.475, 13.755], [6.461, 5.6, 6.3], [3.705, 0.851, 16.134], [6.073, 9.755, 6.97], [4.022, 10.07, 11.813], [9.519, 5.755, 8.865], [6.605, 8.215, 6.818], [3.15, 3.108, 7.336], [6.627, 10.364, 8.386], [1.504, 2.949, 9.265], [10.481, 7.232, 6.974], [3.872, 1.204, 24.881], [0.865, 8.07, 20.633], [0.37, 7.925, 26.271], [0.367, 9.179, 24.688], [5.784, 10.241, 23.008], [5.618, 5.34, 25.17], [3.935, 2.931, 20.71], [0.372, 6.453, 24.883], [5.618, 3.966, 26.641], [7.366, 9.181, 24.688], [9.119, 5.342, 25.171], [3.871, 2.673, 26.272], [2.981, 6.864, 16.16], [3.916, 3.967, 22.567], [7.219, 5.956, 22.42], [5.567, 2.426, 22.735], [7.369, 6.456, 24.881], [7.094, 4.083, 21.144], [0.203, 0.056, 19.287], [0.372, 3.928, 24.691], [5.476, 7.721, 15.969], [0.016, 2.475, 21.32], [2.222, 6.633, 21.368], [2.164, 1.819, 20.991], [0.346, 9.972, 17.405], [2.121, 1.526, 26.698], [2.119, 3.967, 26.649], [9.019, 0.049, 22.979], [9.56, 7.33, 20.797], [9.115, 1.527, 26.698], [2.121, 6.777, 26.699], [1.103, 0.13, 21.599], [9.025, 4.997, 23.005], [9.724, 0.516, 21.124], [9.078, 6.426, 15.179], [5.619, 9.217, 26.646], [7.37, 1.209, 24.872], [3.87, 6.456, 24.879], [1.999, 8.84, 18.085], [9.117, 0.091, 25.172], [4.295, 8.955, 22.379], [5.618, 6.775, 26.698], [9.119, 6.777, 26.697], [3.875, 9.18, 24.686], [3.866, 3.928, 24.69], [2.119, 0.091, 25.171], [7.766, 5.814, 17.291], [6.001, 7.765, 22.216], [0.368, 1.204, 24.888], [3.543, 7.489, 17.961], [3.871, 7.925, 26.27], [2.852, 0.78, 18.914], [2.12, 9.218, 26.64], [7.369, 2.675, 26.267], [2.116, 9.538, 20.08], [2.222, 2.738, 22.686], [7.369, 3.933, 24.685], [5.624, 1.524, 26.695], [7.368, 7.926, 26.272], [9.118, 3.969, 26.642], [5.622, 0.088, 25.17], [3.491, 0.01, 21.337], [0.334, 5.667, 21.241], [0.297, 4.092, 22.551], [7.519, 9.205, 22.586], [5.258, 9.116, 13.564], [0.369, 2.677, 26.275], [2.558, 5.946, 18.939], [2.12, 5.339, 25.175], [9.114, 9.218, 26.643], [9.379, 6.875, 18.827], [2.146, 5.178, 22.99], [7.559, 6.428, 20.433], [7.032, 3.707, 12.94], [5.51, 5.191, 23.083], [5.475, 1.522, 18.691], [8.357, 2.546, 22.939], [3.245, 4.253, 19.355], [5.668, 3.37, 15.232], [1.768, 3.27, 19.457], [1.012, 7.279, 14.43], [3.772, 5.307, 20.992], [8.608, 7.466, 22.631], [6.189, 0.323, 16.561], [9.624, 6.506, 16.995], [7.075, 2.516, 21.875], [5.554, 3.343, 13.582], [2.632, 0.936, 13.713], [7.224, 8.414, 18.298], [-0.276, 8.198, 16.746], [4.173, 3.835, 18.011], [0.386, 5.41, 17.017], [7.535, 1.242, 20.775], [4.632, 9.315, 18.176], [7.805, 1.355, 14.577], [2.686, 7.881, 22.754], [4.368, 0.546, 17.886], [7.046, 6.786, 18.659], [8.694, 9.217, 20.791], [3.487, 8.044, 20.291], [4.282, 4.471, 13.035], [1.191, 0.362, 15.89], [7.727, 0.197, 15.794], [7.873, 8.96, 15.137], [6.347, 7.989, 14.509]]}, "run_times": ["melt and quench of 2 cells with the learned potential PET-MAD, 64 runs (177 atoms): 2,484 to 8,202 s each on 4 vCPUs (AMD EPYC, Intel Xeon).", "r²SCAN relaxation, 128 runs (177 atoms): 149 to 1,150 s each on 16 vCPUs (AMD EPYC, Intel Xeon).", "HSE06 single point, 4 runs (177 atoms): 838 to 1,922 s each on 16 vCPUs (AMD EPYC, Intel Xeon)."]}